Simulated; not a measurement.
{"formula": "GdFeO3", "space_group": "Pnma", "property": "the elastic constants, and the bulk, shear and Young's moduli, in a hybrid", "method": {"name": "small strains in a hybrid, starting from the crystal as relaxed in HSEsol", "program": "dft", "run_in": "HSEsol", "as_run": ["The DFT code strained the relaxed crystal in HSEsol. Its stresses aren't corrected for its coarse k-mesh, since we make no such correction for a magnetic insulator."], "in_general": "The crystal is strained slightly along each independent direction, in the hybrid that relaxed it and its own magnetic order. Each cell's atoms are relaxed on a coarse k-mesh, and r²SCAN's change of stress on a fine one corrects for that, except in a magnetic or correlated insulator, or where a strain nearly closes r²SCAN's gap. The moduli are Hill's means at 0 K. The DFT code relaxes the crystal and each strained cell's atoms, and gives the stresses. Our own scripts combine them and fit the constants."}, "notes": ["The DFT code strained the relaxed crystal in HSEsol. Its stresses aren't corrected for its coarse k-mesh, since we make no such correction for a magnetic insulator."], "values": {"bulk_modulus_in_GPa": 205, "shear_modulus_in_GPa": 93, "Young's_modulus_in_GPa": 243}, "structure": {"cell": {"a": 5.564, "b": 7.597, "c": 5.295}, "sites": [["Gd", "4c", 0.0641, 0.25, 0.4832], ["Fe", "4a", 0, 0, 0], ["O", "4c", 0.4665, 0.25, 0.6021], ["O", "8d", 0.1991, 0.5532, 0.6973]], "relaxed_in": "HSEsol", "starting_structure": "a measured one from the Crystallography Open Database"}, "notes_on_the_results": {"notes": ["Elastic constants in GPa (atoms relaxed under strains of about 1%, x along a and y in the plane of a and b): C₁₁ = 314, C₁₂ = 152, C₁₃ = 156, C₂₂ = 311, C₂₃ = 141, C₃₃ = 321, C₄₄ = 97.8, C₅₅ = 86.1, C₆₆ = 123.", "A polycrystal, by Hill's mean: bulk modulus 205 GPa, shear modulus 93.4 GPa, Young's modulus 243 GPa, Poisson's ratio 0.30."]}, "run_times": {"this_calculation": ["HSEsol relaxation in a fixed cell for the elastic constants, 7 runs (20 atoms, 24 k-points, spin-polarised): from 8.8 min (3 steps) to 29 min (6 steps) on 16 vCPUs, summing to 2.4 h."]}}